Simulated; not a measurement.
{"formula": "Co5PdTe12", "space_group": "C2/m", "property": "orbital make-up of the electronic states", "method": {"name": "r²SCAN+rVV10, with Löwdin's projections of the states", "program": "our DFT code", "known_error": "In our tests on 61 crystals, our DFT code and VASP agreed within 0.05 eV on a centre and 1 point on a share nine times in ten, but another choice of orbitals often changes a share by 10 to 60% of itself, and typically moves a centre by 0.1 eV, or by 0.3 for an early metal's d and 0.7 for a metal's p."}, "notes": ["Our DFT code projects the states on free atoms' orbitals, made orthogonal by Löwdin's method, and our own script averages over energy, so counts and shares are approximate.", "A shell's centre is the mean energy of the middle 80% of its filled states, over all its element's atoms, and its marks are the means around their 10% and 90% points. Its count includes its share of the bonds, so a formally empty shell has one too.", "Energies are from the Fermi level, and states are counted down to −12 eV, or −17 for Te 5s and Te 5p. A shell may have gaps between its marks, so its centre is a mean and needn't be a level. Weight in a distant band can pull a mark far out, and the centre too.", "Densities of states are of both spins, and are converged to about 5%, except beside narrow peaks and in dips. Those at the Fermi level are averaged over about 0.1 eV, so beside a steep edge they take in its tail.", "The rest of the states lies in shells that aren't named, such as most elements' outer s, or in no orbital, as between the atoms. Most metals' empty p shells aren't projected on, so their neighbours' counts and shares take in part of that weight.", "These states are calculated without spin–orbit coupling, which would split Te 5p."], "structure": {"cell": {"a": 6.515, "b": 11.288, "c": 11.682, "beta": 100.83}, "sites": [["Co", "2a", 0, 0, 0], ["Co", "4g", 0, 0.3321, 0], ["Co", "4h", 0, 0.1667, 0.5], ["Pd", "2d", 0, 0.5, 0.5], ["Te", "4i", 0.1089, 0, 0.3796], ["Te", "4i", 0.2945, 0, 0.8854], ["Te", "8j", 0.1346, 0.3248, 0.3796], ["Te", "8j", 0.2055, 0.1667, 0.1155]], "relaxed_in": "r²SCAN+rVV10", "starting_structure": "a calculated one from the Alexandria database"}, "values": {"filled_shells": {"Co 3d": {"electrons_per_atom": 8.0, "centre_eV": -1.62, "lower_mark_eV": -3.5, "upper_mark_eV": -0.6}, "Pd 4d": {"electrons_per_atom": 9.1, "centre_eV": -3.98, "lower_mark_eV": -5.5, "upper_mark_eV": -2.2}, "Te 5s": {"electrons_per_atom": 1.9, "centre_eV": -11.5, "lower_mark_eV": -12.9, "upper_mark_eV": -7.6}, "Te 5p": {"electrons_per_atom": 4.1, "centre_eV": -3.25, "lower_mark_eV": -5.6, "upper_mark_eV": -0.8}}, "states_at_the_fermi_level_per_eV_per_atom": 0.42, "mean_states_per_eV_per_atom_in_ranges_from_the_fermi_level": {"−1.5 to 0 eV": 1.25, "−0.3 to 0 eV": 0.48, "0 to 0.3 eV": 0.37, "0 to 1.5 eV": 0.44}, "shares_at_the_fermi_level_percent": {"Te 5p": 59, "Co 3d": 35, "Te 5s": 1, "Pd 4d": 1, "the rest": 3}, "states_at_the_fermi_level_per_eV_per_atom_of_its_element": {"Co 3d": 0.53, "Pd 4d": 0.093, "Te 5s": 0.009, "Te 5p": 0.38}}, "ground_state": {"method": "r²SCAN+rVV10", "program": "our DFT code", "energy_above_hull_meV_per_atom": 32, "magnetic_order": "none"}, "notes_on_the_results": {"notes": ["Within 1.5 eV of the Fermi level the density of states, per eV and atom and averaged over about 0.1 eV, is highest (2.54) at −1.10 eV. It stays above half of that from −1.38 to −0.63 eV. Within 1.5 eV of the Fermi level it is lowest (0.31) at +0.55 eV."]}, "run_times": {"this_property": ["Our DFT code, r²SCAN+rVV10 single point with density of states (18 atoms, 147 k-points, 864-point k-mesh for the density of states): 2.3 min on 16 vCPUs (Intel Xeon)."]}}